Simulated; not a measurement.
{"formula": "V4CTe5", "space_group": "C2/m", "property": "band gap", "method": {"name": "HSE06, without phonons or spin–orbit coupling", "program": "dft", "known_error": "In our tests HSE06 left no gap in two magnets that are measured to have one of about 1 eV or more."}, "notes": ["The calculation keeps the crystal's symmetry, so it could miss a gap that needs orbitals or charges to order, or atoms to pair.", "The remaining notes are on the crystal's structure and ground state.", "r²SCAN+rVV10 can give a metal moments that are too large, or that the real one lacks, and can choose the wrong order."], "caution": "Some of these results are doubtful; see the notes after them.", "values": {"band_gap_eV": 0.0}, "structure": {"cell": {"a": 17.02, "b": 3.432, "c": 7.448, "beta": 102.99}, "sites": [["V", "4i", 0.1171, 0, 0.0607], ["V", "4i", 0.4992, 0, 0.1811], ["C", "2a", 0, 0, 0], ["Te", "2c", 0, 0, 0.5], ["Te", "4i", 0.3387, 0, 0.1681], ["Te", "4i", 0.342, 0, 0.6649]], "relaxed_in": "r²SCAN+rVV10", "starting_structure": "a calculated one from the Alexandria database"}, "ground_state": {"method": "r²SCAN+rVV10", "program": "dft", "energy_above_hull_meV_per_atom": 183, "band_gap_eV": 0.0, "band_gap_with_spin_orbit_eV": 0.0, "magnetic_order": "antiferromagnetic"}, "notes_on_the_results": {"notes": ["HSE06's result is from a start with a U on the d or f orbitals (but none in the result), which ends 6 meV per atom below the usual start, with no atom moved.", "The moments change markedly in HSE06: one on V is 1.08 μB, against 0.00 μB in r²SCAN+rVV10."]}, "run_times": {"this_property": ["HSE06 single point with band energies, 2 runs (20 atoms, 40 k-points, bands at 9 k-points, spin-polarised): 1.9 to 2.6 min each on 32 vCPUs (AMD EPYC).", "PBEsol+U single point, 6 runs (20 atoms, 12 k-points, spin-polarised): 13 to 18 s each on 4 vCPUs (AMD EPYC), summing to 93 s.", "PBEsol+U search for the lowest filling of the orbitals (20 atoms, 12 k-points, spin-polarised, light settings): 1.8 min on 4 vCPUs (AMD EPYC).", "HSE06 single point (20 atoms, 40 k-points, spin-polarised): 78 s on 32 vCPUs (AMD EPYC).", "Together these used 3.4 vCPU-hours."]}}